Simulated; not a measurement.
{"formula": "NdCoAsO", "space_group": "P4/nmm", "property": "orbital make-up of the electronic states", "method": {"name": "r²SCAN, with Löwdin's projections of the states", "program": "our DFT code", "known_error": "In our tests on 61 crystals, our DFT code and VASP agreed within 0.05 eV on a centre and 1 point on a share nine times in ten, but another choice of orbitals often changes a share by 10 to 60% of itself, and typically moves a centre by 0.1 eV, or by 0.3 for an early metal's d and 0.7 for a metal's p."}, "notes": ["Our DFT code projects the states on free atoms' orbitals, made orthogonal by Löwdin's method, and our own script averages over energy, so counts and shares are approximate.", "A shell's centre is the mean energy of the middle 80% of its filled states, over all its element's atoms, and its marks are the means around their 10% and 90% points. Its count includes its share of the bonds, so a formally empty shell has one too.", "What a shell has below the lowest energy that is counted, as in the 2s bands of N, O and F, is left out, so its count can be short.", "Energies are from the Fermi level, and states are counted down to −12 eV, or −17 for As 4s. A shell may have gaps between its marks, so its centre is a mean and needn't be a level. Weight in a distant band can pull a mark far out, and the centre too.", "Densities of states are of both spins, and are converged to about 5%, except beside narrow peaks and in dips. Those at the Fermi level are averaged over about 0.1 eV, so beside a steep edge they take in its tail.", "The rest of the states lies in shells that aren't named, such as most elements' outer s, or in no orbital, as between the atoms. Most metals' empty p shells aren't projected on, so their neighbours' counts and shares take in part of that weight.", "The d shell of Nd is wide enough to take in part of the neighbours' states, so its weight in the filled states and at the Fermi level can be too high.", "The remaining notes are on the crystal's structure and ground state.", "Nd is calculated as trivalent, with its 4f electrons held in the core, so their moment and levels are left out. Its PAW file is pslibrary's, regenerated with an added f projector that was set by agreement with VASP.", "r²SCAN can give a metal moments that are too large, or that the real one lacks, and can choose the wrong order."], "caution": "The crystal's structure or ground state is in some doubt; see the notes after the results.", "values": {"filled_shells": {"Nd 5d": {"electrons_per_atom": 1.5, "centre_eV": -4.36, "lower_mark_eV": -6.2, "upper_mark_eV": -1.7}, "Co 3d": {"electrons_per_atom": 8.0, "centre_eV": -1.92, "lower_mark_eV": -4.0, "upper_mark_eV": -0.7}, "As 4s": {"electrons_per_atom": 1.6, "centre_eV": -11.82, "lower_mark_eV": -12.7, "upper_mark_eV": -8.6}, "As 4p": {"electrons_per_atom": 3.8, "centre_eV": -4.02, "lower_mark_eV": -5.7, "upper_mark_eV": -1.8}, "O 2p": {"electrons_per_atom": 4.8, "centre_eV": -4.13, "lower_mark_eV": -5.2, "upper_mark_eV": -3.0}}, "states_at_the_fermi_level_per_eV_per_atom": 0.23, "mean_states_per_eV_per_atom_in_ranges_from_the_fermi_level": {"−1.5 to 0 eV": 0.69, "−0.3 to 0 eV": 0.25, "0 to 0.3 eV": 0.24, "0 to 1.5 eV": 0.43}, "shares_at_the_fermi_level_percent": {"Co 3d": 51, "As 4p": 28, "Nd 5d": 11, "O 2p": 3, "As 4s": 1, "the rest": 6}, "states_at_the_fermi_level_per_eV_per_atom_of_its_element": {"Nd 5d": 0.098, "Co 3d": 0.48, "As 4s": 0.006, "As 4p": 0.26, "O 2p": 0.029}}, "structure": {"origin_choice": 2, "cell": {"a": 4.004, "c": 8.262}, "sites": [["Nd", "2c", 0.25, 0.25, 0.3554], ["Co", "2a", 0.75, 0.25, 0], ["As", "2c", 0.25, 0.25, 0.8601], ["O", "2b", 0.75, 0.25, 0.5]], "relaxed_in": "r²SCAN", "starting_structure": "a calculated one from the Materials Project"}, "ground_state": {"method": "r²SCAN", "program": "our DFT code", "energy_above_hull_meV_per_atom": 0, "magnetic_order_without_4f_moments": "ferromagnetic", "kind_of_order_is_decided_in_this_method": false}, "notes_on_the_results": {"notes": ["Within 1.5 eV of the Fermi level the density of states, per eV and atom and averaged over about 0.1 eV, is highest (1.22) at the lower end of that range. Within 1.5 eV of the Fermi level it is lowest (0.23) at the Fermi level.", "The remaining notes are on the crystal's structure and ground state.", "The magnetic order is undecided, since the lowest states are too close to rank with confidence."]}, "run_times": {"this_property": ["Our DFT code, r²SCAN single point with density of states (8 atoms, 405 k-points, 2,048-point k-mesh for the density of states, spin-polarised): 28 s on 16 vCPUs (AMD EPYC)."]}}